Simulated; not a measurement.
{"material": "amorphous Nb₂O₅", "defect": "interstitial Cl", "method": "These results are calculated by density functional theory, in the hybrid HSE06 unless a key names another functional. The film is modelled by 6 periodic cells, with no surface, which were chosen from 8 for a low energy and a wide gap. First the learned potential PET-MAD-S 1.6 quenched them from the melt at about 60 K/ps, with springs to keep hot anions from pairing. r²SCAN then aged each by keeping whichever of over 100 local disturbances lowered it, and r²SCAN+rVV10 relaxed it to zero stress. Plain r²SCAN then relaxed its atoms once more. Each site is a random hollow of a cell. The film only relaxes about the defect, and isn't melted or annealed with it, so an impurity that was there during growth may be bonded otherwise. The search can move the defect by a bond or more, and to another place at each charge. Our plane-wave PAW DFT code relaxed each charge at fixed volume and spin, first in r²SCAN (500 eV) from distorted starts and from the neighbouring charges' structures, and then in HSE06 (450 eV) from the best of those, at Γ. Spin–orbit coupling and zero-point motion are left out. Charged cells have Kumagai and Oba's correction, and vertical levels that of Gake et al., both in our own code, with the film's dielectric constants from perturbation theory in r²SCAN, at Γ in one to three of its cells.", "known_error": "In our tests, mostly on vacancies, H and main-group guests in oxides and nitrides, a site's thermodynamic level in HSE06 moved by 0.05 eV in VASP at the same structures (root mean square), by 0.2 in a cell four times as large, and by 0.2 with 60% more starts, which moved a mean of six sites by 0.1. Most hardly moved, and a few by 1 eV or more. Those starts moved HSE06's vertical levels by 0.4 eV, and formation energies in both HSE06 and r²SCAN by 0.2, apart from two sites in Si₃N₄. Where we compared them, HSE06's gaps of such cells lay from about 1.5 eV under measured ones (SiO₂ and AlN) to about 1 over (Nb₂O₅), so whether a level near an edge is in a real film's gap isn't settled.", "check_against_measurements": "In HSE06, eleven vertical levels in amorphous oxides were 0.9 eV from measured absorption, photoemission and detrapping energies (root mean square), which misses our bar of 0.6, though an absorption also has the attraction that these leave out. The error in a change was 1.2 eV, against 2.1 for predicting none. HSE06's thermodynamic levels in two silicate glasses failed against redox potentials in melts: under 80% of pairs were in order, and changes were worse than predicting none. A melt compensates each charge and these cells don't, and the errors follow the defect's charge, by about 1 eV for each unit.", "warnings": ["Some of these results are doubtful; see the notes after them."], "definitions": "A level is the Fermi level at which two relaxed charges are equal in energy, whatever barrier lies between them. A vertical level keeps the atoms of its first charge, and has no attraction between electron and hole. Each method's edges are its own highest filled and lowest empty levels of the same cell with nothing added. They can be tail states, and they and the film's own traps can lie on the miscoordinated atoms that a fast quench leaves. U is the level at which a charge gains an electron less that at which it loses one. It is given only at sites where every carrier is on or beside the defect, so its mean needn't be the difference of the mean levels. A carrier counts as spread if under about half of it lies in a sphere of 15 atoms' volume. So small a cell can't hold a shallow, hydrogen-like state. A state with no unpaired electron is spin-restricted. Each method has its own state of each charge, which is the lowest that it found, except that one with a spread carrier has to be 0.7 eV lower to count, and one with a carrier trapped elsewhere 0.5 eV. Charges that weren't tried can be lower, as the film itself can trap further carriers. A bond is any contact within 0.45 Å of the covalent radii's sum that no third atom bridges at over 80°. Formation energies have the Fermi level at the method's own valence edge, and exchange atoms with Cl₂ molecules. They leave out what the glass itself gained, where undoing the defect shows a gain.", "charges_tried": ["+1", "0", "−1"], "sites": 6, "levels": [{"charges": "+1/0", "above_valence_edge_in_hse06_ev": {"mean": 2.59, "standard_deviation": 0.4, "sites": 6}, "below_conduction_edge_in_hse06_ev": {"mean": 1.73, "standard_deviation": 0.39, "sites": 6}, "above_valence_edge_by_site_in_hse06_ev": [2.73, 2.03, 2.46, 2.44, 3.23, 2.63], "above_valence_edge_where_all_carriers_are_on_or_beside_the_defect_in_hse06_ev": {"mean": 2.7, "standard_deviation": 0.32, "sites": 5}, "above_valence_edge_in_r2scan_ev": {"mean": 1.64, "standard_deviation": 0.31, "sites": 6}, "notes_on_hse06": ["At 1 of the 6 sites a carrier lies mainly on the film's atoms beyond the defect's first neighbours at charge 0, in a trap that the film has anyway or that the defect made."]}, {"charges": "0/−1", "above_valence_edge_in_hse06_ev": {"mean": 1.38, "standard_deviation": 0.31, "sites": 6}, "below_conduction_edge_in_hse06_ev": {"mean": 2.93, "standard_deviation": 0.3, "sites": 6}, "above_valence_edge_by_site_in_hse06_ev": [1.22, 1.29, 1.49, 1.71, 1.68, 0.89], "above_valence_edge_where_all_carriers_are_on_or_beside_the_defect_in_hse06_ev": {"mean": 1.4, "standard_deviation": 0.34, "sites": 5}, "above_valence_edge_in_r2scan_ev": {"mean": 0.63, "standard_deviation": 0.34, "sites": 6}, "notes_on_hse06": ["At 1 of the 6 sites a carrier lies mainly on the film's atoms beyond the defect's first neighbours at charge 0, in a trap that the film has anyway or that the defect made."]}, {"charges": "+1/−1", "above_valence_edge_in_hse06_ev": {"mean": 1.98, "standard_deviation": 0.28, "sites": 6}, "below_conduction_edge_in_hse06_ev": {"mean": 2.33, "standard_deviation": 0.26, "sites": 6}, "above_valence_edge_by_site_in_hse06_ev": [1.98, 1.66, 1.98, 2.08, 2.45, 1.76], "above_valence_edge_in_r2scan_ev": {"mean": 1.14, "standard_deviation": 0.27, "sites": 6}}], "vertical_levels": [{"from_charge": "0", "to_charge": "+1", "above_valence_edge_in_hse06_ev": {"mean": -0.05, "standard_deviation": 0.23, "sites": 4}, "below_conduction_edge_in_hse06_ev": {"mean": 4.38, "standard_deviation": 0.26, "sites": 4}, "above_valence_edge_by_site_in_hse06_ev": [-0.17, null, -0.24, -0.1, 0.29, null], "notes_on_hse06": ["At 3 of the 6 sites it lies within the valence band.", "At 2 of the 6 sites there is no value, as a carrier lay away from the defect, the orbital nearest the gap wasn't the defect's, the changed state wasn't found on it, or a calculation failed. The mean leaves such sites out."]}, {"from_charge": "0", "to_charge": "−1", "above_valence_edge_in_hse06_ev": {"mean": 3.38, "standard_deviation": 0.32, "sites": 5}, "below_conduction_edge_in_hse06_ev": {"mean": 0.94, "standard_deviation": 0.32, "sites": 5}, "above_valence_edge_by_site_in_hse06_ev": [3.2, null, 3.32, 3.6, 3.8, 3.0], "notes_on_hse06": ["At 1 of the 6 sites there is no value, as a carrier lay away from the defect, the orbital nearest the gap wasn't the defect's, the changed state wasn't found on it, or a calculation failed. The mean leaves such sites out."]}, {"from_charge": "−1", "to_charge": "0", "above_valence_edge_in_hse06_ev": {"mean": 0.12, "standard_deviation": 0.11, "sites": 4}, "below_conduction_edge_in_hse06_ev": {"mean": 4.21, "standard_deviation": 0.07, "sites": 4}, "above_valence_edge_by_site_in_hse06_ev": [-0.02, null, 0.18, 0.1, 0.22, null], "notes_on_hse06": ["At 1 of the 6 sites it lies within the valence band.", "At 2 of the 6 sites there is no value, as a carrier lay away from the defect, the orbital nearest the gap wasn't the defect's, the changed state wasn't found on it, or a calculation failed. The mean leaves such sites out."]}], "u_by_charge_in_hse06_ev": {"0": {"mean": -1.3, "standard_deviation": 0.43, "sites": 5}}, "states_in_hse06": [{"charge": "+1", "sites_by_where_its_carriers_lie": {"on or beside the defect": 6}, "sites_where_it_is_the_lowest_of_the_charges_tried_somewhere_in_the_gap": 6, "sites_by_unpaired_electrons": {"0": 6}, "sites_with_a_new_bond_between_anions": {"Cl–O": 6}, "bonds_of_the_added_Cl": {"O": {"mean_number": 1.0, "mean_length_angstrom": 1.66}, "Nb": {"mean_number": 0.7, "mean_length_angstrom": 2.84}}, "formation_energy_in_hse06_ev": {"mean": -1.33, "standard_deviation": 0.48, "sites": 6}, "formation_energy_in_r2scan_ev": {"mean": -0.75, "standard_deviation": 0.46, "sites": 6}}, {"charge": "0", "sites_by_where_its_carriers_lie": {"on or beside the defect": 5, "some trapped elsewhere in the film": 1}, "sites_where_it_is_the_lowest_of_the_charges_tried_somewhere_in_the_gap": 0, "sites_by_unpaired_electrons": {"1": 6}, "sites_by_element_with_most_spin": {"Cl": 4, "O": 2}, "the_guests_spin_and_bonds_are_of": "the 5 of these sites with no carrier elsewhere", "spin_on_the_added_Cl_where_the_state_has_unpaired_electrons": {"mean": 0.53, "standard_deviation": 0.11, "sites": 5}, "bonds_of_the_added_Cl": {"Nb": {"mean_number": 1.2, "mean_length_angstrom": 2.65}}, "formation_energy_in_hse06_ev": {"mean": 1.26, "standard_deviation": 0.23, "sites": 6}, "formation_energy_in_r2scan_ev": {"mean": 0.89, "standard_deviation": 0.24, "sites": 6}}, {"charge": "−1", "sites_where_it_is_the_lowest_of_the_charges_tried_somewhere_in_the_gap": 6, "sites_by_unpaired_electrons": {"0": 6}, "bonds_of_the_added_Cl": {"Nb": {"mean_number": 1.8, "mean_length_angstrom": 2.63}}, "formation_energy_in_hse06_ev": {"mean": 2.64, "standard_deviation": 0.36, "sites": 6}, "formation_energy_in_r2scan_ev": {"mean": 1.52, "standard_deviation": 0.34, "sites": 6}}], "film": {"cells": 6, "atoms_in_a_cell": {"Nb": 30, "O": 75}, "atoms_of_all_its_cells_by_number_of_bonds_in_r2scan": {"Nb": {"4": 2, "5": 55, "6": 112, "7": 11}, "O": {"1": 3, "2": 316, "3": 127, "4": 4}}, "density_in_r2scan_rvv10_g_per_cm3": 4.32, "static_dielectric_constant_in_r2scan": 28.46, "electronic_dielectric_constant_in_r2scan": 4.97, "gap_in_hse06_ev": 4.31, "gap_in_r2scan_ev": 3.21, "cells_found_to_trap_one_hole_stably_with_nothing_added_in_hse06": "6 of 6", "level_of_that_hole_above_valence_edge_in_hse06_ev": {"mean": 1.13, "standard_deviation": 0.15, "sites": 6}, "cells_found_to_trap_one_electron_stably_with_nothing_added_in_hse06": "6 of 6", "level_of_that_electron_above_valence_edge_in_hse06_ev": {"mean": 3.94, "standard_deviation": 0.12, "sites": 6}}, "notes_on_the_results": {"warnings": ["A later check found that this learned potential's quench tends to leave Nb₂O₅ too open. We haven't tested how that affects the defects."]}, "run_times": ["a batch of r²SCAN relaxations in our DFT code, 132 runs (105 to 106 atoms): 14 to 1,127 s each on 16 vCPUs (AMD EPYC).", "a batch of HSE06 relaxations in our DFT code, 41 runs (2 to 106 atoms): 10 to 438 s each on 16 vCPUs (AMD EPYC).", "a batch of HSE06 single points in our DFT code, 5 runs (106 atoms): 48 to 389 s each on 16 vCPUs (AMD EPYC, Intel Xeon)."]}